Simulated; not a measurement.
{"formula": "Pd15Bi4Sb", "space_group": "P4/mmm", "property": "optical response and colour of a metal", "method": {"name": "r²SCAN", "program": "dft", "known_error": "In our tests on 21 metals, its reflectance near 633 nm missed the measured one by 4 percentage points in the median, but by 19 to 28 in copper, TiN and AuAl₂, and in an earlier test by 38 in VN."}, "notes": ["The spectrum is that of independent particles, without local fields or spin–orbit coupling. The free electrons' damping isn't calculated, but taken as 0.1 eV. The transitions between bands are smeared by 0.1 eV, and their lifetimes, which would smooth peaks and dips, are left out.", "A reflectance is a flat surface's at normal incidence, and the colour is that of its mirror reflection in daylight. They and ε are means over polarisations. The film is free-standing and has that mean ε, and the sunlight is AM1.5G. The sphere is far smaller than the wavelength, and a value for a range is a mean over photon energy.", "The lowest plasmon is taken as the first energy at which ε₁ rises through zero with an ε₂ under 2, or under 5 if that zero is sharp. The strongest peak of energy loss can lie far higher. Over 8 eV ε₁ often grazes zero, so the plasmon can be many eV wide, and another zero could have counted. Its energy hasn't been tested against measurement."], "values": {"unscreened_plasma_energy_of_free_electrons_eV": 4.1, "least_unscreened_plasma_energy_over_polarisations_eV": 3.74, "polarisation_of_plasmon_and_onset": "across c", "lowest_plasmon_eV": 20.35, "interband_onset_eV": null, "reflectance_percent": {"450 nm": 64, "550 nm": 65, "633 nm": 66, "650 nm": 66}, "permittivity_at_633_nm": {"ε1": -7.2, "ε2": 36}, "interband_ε2": {"0.5 eV": 42, "0.75 eV": 22, "1 eV": 22, "1.25 eV": 19, "1.5 eV": 28, "2 eV": 34, "3 eV": 12, "5 eV": 7.5}, "plasmonic_quality_−ε1/ε2_at_633_nm": 0.2, "colour_CIELAB": {"L*": 85, "a*": 1, "b*": 2, "C*": 2}, "sunlight_absorbed_by_an_opaque_piece_percent": 39, "daylight_through_a_10_nm_film_percent": 15, "width_of_hyperbolic_range_eV": 0.0, "absorption_of_a_small_sphere_in_water_um2_per_um3": {"400 to 700 nm": 13, "700 to 1350 nm": 4.1}, "mean_interband_ε2_from_800_to_2500_nm": 24}, "structure": {"cell": {"a": 4.086, "c": 20.455}, "sites": [["Pd", "1a", 0, 0, 0], ["Pd", "2e", 0, 0.5, 0.5], ["Pd", "2g", 0, 0, 0.1964], ["Pd", "2g", 0, 0, 0.399], ["Pd", "4i", 0, 0.5, 0.0947], ["Pd", "4i", 0, 0.5, 0.2983], ["Bi", "2h", 0.5, 0.5, 0.1974], ["Bi", "2h", 0.5, 0.5, 0.3992], ["Sb", "1c", 0.5, 0.5, 0]], "relaxed_in": "r²SCAN", "starting_structure": "a calculated one from the Alexandria database"}, "ground_state": {"method": "r²SCAN", "program": "dft", "energy_above_hull_meV_per_atom": 40, "magnetic_order": "none"}, "notes_on_the_results": {"notes": ["The free electrons' plasma energy is 4.10 eV (4.3 across c and 3.7 along c). The plasmon is given for light polarised across c, where the crystal conducts best. That polarisation's ε₁ first rises through zero at 1.01 eV, but with an ε₂ of 24 that is too damped to count as a plasmon. The lowest zero that is sharp, or has little loss, is the plasmon at 20.35 eV.", "Up to 8 eV, the mean ε₂ of the transitions between bands has a local peak of 45 at 1.8 eV. For light polarised across c, the ε₂ of the transitions between bands is already over 1 at 0.3 eV, the lowest energy that is looked at, so no onset is given. A clear window, in which it stays under 1 just above the plasmon, is looked for only where the plasmon lies under 5 eV.", "The absorption of a small sphere of it in water has no strong, clear peak between 0.5 and 5 eV, but rises to 62 μm² per μm³ by 5 eV. The sphere's plasmon needs ε₁ near −3.5 and a small ε₂."]}, "run_times": {"this_property": ["r²SCAN single point with independent-particle optics (20 atoms, 256 k-points, 128-point k-mesh for the optics, 355 bands, k·p interpolation between the k-points): 4.5 min on 16 vCPUs (Intel Xeon)."]}}